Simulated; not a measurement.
{"series": "cyclo[C(C)CHCHCHCH]* → CHCHCHCHCC*, on the clean faces of conductors", "what_changes": "the face", "about": "These values are gathered from the members' own records, and the series may have further members that aren't given here. A pair of members is compared in the methods that have both. The methods disagree on it if two put it in opposite orders, each by more than any stated margin, and it's otherwise too close to tell if one is within that margin. Signs are counted likewise. A percentage is null where the mean size is within the margin. Agreement between methods doesn't show that they're right.", "quantities": [{"quantity": "the reaction's energy, in eV", "methods_and_checks": ["Plane-wave PAW DFT. rev-vdW-DF2 made the structures and vibrations, from starts that learned potentials proposed, and r²SCAN+rVV10, optB88-vdW and RPBE are single points on those structures. optB88-vdW is close kin to rev-vdW-DF2, so their agreement shows little, and RPBE has no dispersion, so it binds large fragments too weakly. A star marks what is adsorbed. Each fragment is alone in its cell on a clean face, where a film that grows is crowded and rough. Energies are electronic, with no zero-point energy unless they say so. Against 9 binding energies of H, O and small molecules on Ru, Rh and Ir, derived from measurements, the mean absolute error was 0.33 eV (29% of the mean size) in rev-vdW-DF2, 0.49 (43%) in r²SCAN+rVV10, 0.33 (29%) in optB88-vdW and 0.29 (25%) in RPBE. In rev-vdW-DF2, all of them were too strong. RPBE's error is mostly that of NH₃ and two alkanes, which it binds too weakly or not at all. In rev-vdW-DF2, 7 differences between them of over 0.2 eV (0.61 on average) were 25% off, and 100% had the right sign. So rev-vdW-DF2 missed our pass mark (0.2 eV and 25%, with differences under 50% off and 85% right in sign). Trends between faces are barely tested. No measured case had a halogen, a precursor or a large ligand, or was on Mo or a compound."], "members": [{"member": "Mo(110)", "rev-vdW-DF2": -0.55, "r²SCAN+rVV10": -0.65, "optB88-vdW": -0.52, "RPBE": -0.54}, {"member": "Rh(100)", "rev-vdW-DF2": 0.12, "r²SCAN+rVV10": 0.04, "optB88-vdW": 0.1, "RPBE": 0.13}], "agreement": {"margin": 0.05, "all methods but RPBE": {"on_each_member's_sign": {"agree": 1, "disagree": 0, "too_close_to_tell": 1}, "on_each_pair's_order": {"agree": 1, "disagree": 0}}, "all methods": {"on_each_member's_sign": {"agree": 1, "disagree": 0, "too_close_to_tell": 1}, "on_each_pair's_order": {"agree": 1, "disagree": 0}}, "r²SCAN+rVV10 against rev-vdW-DF2": {"on_each_member's_sign": {"agree": 1, "disagree": 0, "too_close_to_tell": 1}, "on_each_pair's_order": {"agree": 1, "disagree": 0}, "mean_difference": -0.09, "mean_absolute_difference_as_percent_of_the_mean_size": 26.9, "mean_absolute_difference_in_changes_between_members_as_percent_of_their_mean_size": 3.0}, "optB88-vdW against rev-vdW-DF2": {"on_each_member's_sign": {"agree": 2, "disagree": 0}, "on_each_pair's_order": {"agree": 1, "disagree": 0}, "mean_difference": 0.005, "mean_absolute_difference_as_percent_of_the_mean_size": 7.5, "mean_absolute_difference_in_changes_between_members_as_percent_of_their_mean_size": 7.5}, "RPBE against rev-vdW-DF2": {"on_each_member's_sign": {"agree": 2, "disagree": 0}, "on_each_pair's_order": {"agree": 1, "disagree": 0}, "mean_difference": 0.01, "mean_absolute_difference_as_percent_of_the_mean_size": 3.0, "mean_absolute_difference_in_changes_between_members_as_percent_of_their_mean_size": 0.0}}}, {"quantity": "the barrier, as the rise from the reactants to the highest of them, the top and the products, in eV", "methods_and_checks": ["Plane-wave PAW DFT. rev-vdW-DF2 made the structures and vibrations, from starts that learned potentials proposed, and r²SCAN+rVV10, optB88-vdW and RPBE are single points on those structures. optB88-vdW is close kin to rev-vdW-DF2, so their agreement shows little, and RPBE has no dispersion, so it binds large fragments too weakly. A star marks what is adsorbed. Each fragment is alone in its cell on a clean face, where a film that grows is crowded and rough. Energies are electronic, with no zero-point energy unless they say so. Against 15 barriers of small molecules on Ru, Rh, Ir and NiAl, derived from measurements (three are those of functionals that match molecular beams, one of them RPBE), the mean absolute error was 0.41 eV (46% of the mean size) in rev-vdW-DF2, 0.50 (55%) in r²SCAN+rVV10, 0.35 (39%) in optB88-vdW and 0.16 (18%) in RPBE. On average rev-vdW-DF2 put the 7 from the gas 0.56 eV (77%) too low, the 5 splittings on the surface 0.29 eV (31%) too low and the 3 recombinations 0.28 eV (22%) too high. In rev-vdW-DF2, 29 differences between them of over 0.2 eV (0.87 on average) were 58% off, and 86% had the right sign. So rev-vdW-DF2 missed our pass mark (0.2 eV and 25%, with differences under 50% off and 85% right in sign). RPBE met it. Trends between faces are barely tested. No measured case had a halogen, a precursor or a large ligand, or was on Mo or a silicide."], "members": [{"member": "Mo(110)", "rev-vdW-DF2": 0.4, "r²SCAN+rVV10": 0.42, "optB88-vdW": 0.41, "RPBE": 0.42}, {"member": "Rh(100)", "rev-vdW-DF2": 0.81, "r²SCAN+rVV10": 0.8, "optB88-vdW": 0.83, "RPBE": 0.82}], "agreement": {"margin": 0.05, "all methods but RPBE": {"on_each_member's_sign": {"agree": 2, "disagree": 0}, "on_each_pair's_order": {"agree": 1, "disagree": 0}}, "all methods": {"on_each_member's_sign": {"agree": 2, "disagree": 0}, "on_each_pair's_order": {"agree": 1, "disagree": 0}}, "r²SCAN+rVV10 against rev-vdW-DF2": {"on_each_member's_sign": {"agree": 2, "disagree": 0}, "on_each_pair's_order": {"agree": 1, "disagree": 0}, "mean_difference": 0.005, "mean_absolute_difference_as_percent_of_the_mean_size": 2.5, "mean_absolute_difference_in_changes_between_members_as_percent_of_their_mean_size": 7.3}, "optB88-vdW against rev-vdW-DF2": {"on_each_member's_sign": {"agree": 2, "disagree": 0}, "on_each_pair's_order": {"agree": 1, "disagree": 0}, "mean_difference": 0.015, "mean_absolute_difference_as_percent_of_the_mean_size": 2.5, "mean_absolute_difference_in_changes_between_members_as_percent_of_their_mean_size": 2.4}, "RPBE against rev-vdW-DF2": {"on_each_member's_sign": {"agree": 2, "disagree": 0}, "on_each_pair's_order": {"agree": 1, "disagree": 0}, "mean_difference": 0.015, "mean_absolute_difference_as_percent_of_the_mean_size": 2.5, "mean_absolute_difference_in_changes_between_members_as_percent_of_their_mean_size": 2.4}}}]}